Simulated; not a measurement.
{"formula": "HgSiF6", "space_group": "R-3", "property": "refractive index and optical absorption", "method": {"name": "r²SCAN by independent particles, moved to HSE06's gap, without excitons, local fields, phonons or spin–orbit coupling", "program": "dft", "known_error": "In our tests on 54 crystals with direct gaps over 1.2 eV, it missed the refractive index measured below the gap by 3% on average, while Abbe numbers were about a quarter too high, and absorption near the edge was often only half the measured."}, "notes": ["If p, d or f levels of Hg form a band edge, spin–orbit coupling mixes them, which can brighten a weak or forbidden transition, though not one that parity forbids.", "The onsets rest on HSE06's gap, which is too narrow in such halides, and leave out excitons, which lower a real edge and so take back part of that error. In our tests on five, that gap lay from 1.5 eV under the measured edge of absorption to 0.3 above it.", "The remaining notes are on the crystal's structure and ground state.", "The gap of a halide in r²SCAN is typically 25 to 35% too narrow, by our tests."], "caution": "Some of these results are doubtful; see the notes after them.", "values": {"refractive_index_at_long_wavelengths": 1.52, "electronic_permittivity": 2.3, "refractive_index_at_589_nm": 1.53, "birefringence_at_long_wavelengths": 0.001, "birefringence_at_589_nm": 0.001, "abbe_number": 64, "onset_of_direct_absorption_at_1_per_μm_eV": 6.0, "onset_above_band_gap_eV": 0.74, "onset_of_direct_absorption_at_10_per_μm_eV": 6.52, "direct_absorption_at_589_nm_per_μm": 0, "efficiency_of_an_ideal_solar_cell_0.5_μm_thick_by_direct_absorption_percent": 0.0}, "structure": {"cell": {"a": 5.008, "c": 13.777}, "sites": [["Hg", "3a", 0, 0, 0], ["Si", "3b", 0, 0, 0.5], ["F", "18f", -0.0213, 0.2652, 0.5709]], "relaxed_in": "r²SCAN", "starting_structure": "a calculated one, made by putting other elements into a structure from the Materials Project or the Crystallography Open Database and relaxing it with the learned potential PET-OMat"}, "ground_state": {"method": "r²SCAN", "program": "dft", "energy_above_hull_meV_per_atom": 0, "magnetic_order": "none"}, "notes_on_the_results": {"notes": ["Every transition is moved up by 1.52 eV, which makes the least direct gap 5.54 eV, as in HSE06. The band gap in HSE06 is 5.25 eV, and without phonons nothing is absorbed between the two.", "The transition across r²SCAN's least direct gap, at Γ, is forbidden or nearly so: its Kane energy 2|p|²/m is under 0.01 eV. The first transition at that point whose mean Kane energy is 1 eV or more lies 0.85 eV higher.", "Direct absorption that is under 1 per μm, but can still matter in a thick piece, begins at the least direct gap of 5.54 eV.", "The polarisations' onsets lie close together: their spread, from where one reaches 1 per μm to where all do, is 0.06 eV.", "Up to 13 eV, the mean ε₂, smoothed by 0.1 eV, has peaks of 1.5 at 7.2 eV, 1.4 at 8.5 eV, 0.70 at 9.9 eV and 1.3 at 12.1 eV.", "Spin–orbit coupling, which is left out, narrows the least direct gap by 0.12 eV, and may move the onsets by as much."]}, "run_times": {"this_property": ["HSE06 single point (8 atoms, 4×4×4 k-mesh): 6 s on 16 vCPUs (Intel Xeon).", "r²SCAN single point with independent-particle optics (8 atoms, 196 k-points, 56 bands, k·p interpolation between the k-points): 32 s on 4 vCPUs (Intel Xeon).", "r²SCAN single point with independent-particle optics (8 atoms, 196 k-points, 1 k-point for the optics, 14 empty bands): 10 s on 4 vCPUs (Intel Xeon).", "Together these used 4.4 vCPU-minutes."]}}